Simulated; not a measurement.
{"material": "amorphous Ti₀.₇Si₀.₃O₁.₂₂N₀.₅₂ on 4H-SiC", "family": "amorphous insulators on GaN and silicon carbide", "design": {"channel": "4H-SiC", "host": "Ti", "guest": "Si", "share": 0.3, "nitrogen": 0.3}, "what": "one periodic stack of amorphous Ti₀.₇Si₀.₃O₁.₂₂N₀.₅₂ and 4H-SiC(0001), with two interfaces", "formula": "Ti28C120H24N24O56Si132", "method": "Quenched from the melt with the learned potential PET-MAD, and partly relaxed in r²SCAN with the channel's inner planes held. The barriers use this stack's line-up, HSE06 edges for the channel, and dielectric-dependent PBE0 edges for the vibrating glass. The channel is two mirrored halves, whose backs are capped with hydrogen and face each other across a gap.", "check_against_measurements": {"summary": "Barriers for holes were compared with 18 photoemission values from three groups, mostly of simple oxides on GaN. A change of insulator within one group's values was 0.63 eV off, against 1.03 eV for predicting no change, but among the metal oxides alone it was hardly better than predicting no change. Barriers for electrons failed the same check (1.6 eV off, no better than no change), and oxynitrides, the interface's own dipole and the other properties are unchecked.", "properties": {"barrier for holes": {"bar": "missed, with an error in a change of 0.63 eV, where 0.5 was allowed and predicting no change gives 1.03", "least_change_taken_as_resolved": "0.65 eV"}}, "failed": {"barrier for electrons": "an error in a change of 1.63 eV, against a bar of 0.50 and 1.60 for predicting no change"}}, "known_limit": "Against 12 measured cases on GaN and SiC, ten of this method's conduction edges were within about 0.8 eV, as often high as low. MgO's was about 3 eV too low, and that of an oxide of Al and Ti 1.5 eV too high. So a change in the barrier for electrons between insulators was no better than predicting none.", "caveats": ["By our own rule, a cell is partly crystallised if its cations' strongest Bragg peak is over half a perfect crystal's. Glassy ones have 0.15 to 0.4 of it, and some lie between.", "The hybrid's gaps of these glasses can miss those of real films by about 2 eV either way. Silica's is 9.9 eV against a measured 8.9 (Afanas'ev and Stesmans, 2000), and MgO's barriers on GaN are 2.3 eV for holes and 0.1 for electrons, against a measured 1.2 and 2.8 (Supardan and colleagues, 2019)."], "quench_ps": 13.8, "partly_crystallised": false, "strongest_bragg_peak_of_the_cations": 0.216, "barriers_ev": {"electrons": -0.055, "holes": 0.825}, "r2scan_gap_at_one_k_point_ev": 1.879, "largest_force_left_ev_angstrom": 0.063, "structure_from_learned_potential": {"lattice_angstrom": [[9.228, 5.328, 0.0], [-9.228, 5.328, 0.0], [0.0, 0.0, 45.604]], "sites_fractional": [["Si", 0.0006, 0.5017, 0.6012], ["Si", 0.1604, 0.8292, 0.6009], ["Si", 0.9984, 0.9985, 0.6001], ["Si", 0.1652, 0.3357, 0.6013], ["Si", 0.3368, 0.6697, 0.601], ["Si", 0.3318, 0.1653, 0.6004], ["Si", 0.5011, 0.4997, 0.6006], ["Si", 0.6685, 0.8397, 0.6018], ["Si", 0.4988, 0.0021, 0.5994], ["Si", 0.6614, 0.3311, 0.6012], ["Si", 0.8303, 0.6691, 0.6015], ["Si", 0.8356, 0.1705, 0.6006], ["C", 0.168, 0.6667, 0.5873], ["C", 0.3293, 0.9975, 0.587], ["C", 0.1662, 0.1681, 0.5882], ["C", 0.3336, 0.5006, 0.5879], ["C", 0.5015, 0.8367, 0.5872], ["C", 0.4982, 0.3321, 0.5865], ["C", 0.6651, 0.6701, 0.5874], ["C", 0.834, 0.0035, 0.587], ["C", 0.6678, 0.1689, 0.5872], ["C", 0.8301, 0.4995, 0.5885], ["C", 0.9972, 0.8323, 0.5864], ["C", 0.9999, 0.3353, 0.5868], ["Si", 0.167, 0.6666, 0.5459], ["Si", 0.3322, 0.9992, 0.5456], ["Si", 0.1667, 0.167, 0.546], ["Si", 0.3332, 0.5001, 0.546], ["Si", 0.5003, 0.8338, 0.5457], ["Si", 0.5, 0.3332, 0.5454], ["Si", 0.6666, 0.6676, 0.546], ["Si", 0.8332, 0.0004, 0.5456], ["Si", 0.6672, 0.1675, 0.5455], ["Si", 0.8324, 0.4997, 0.5463], ["Si", 0.9993, 0.8329, 0.5455], ["Si", 0.9999, 0.3337, 0.5456], ["C", 0.1667, 0.5, 0.532], ["C", 0.3333, 0.8333, 0.532], ["C", 0.1667, 1.0, 0.532], ["C", 0.3333, 0.3333, 0.532], ["C", 0.5, 0.6667, 0.532], ["C", 0.5, 0.1667, 0.532], ["C", 0.6667, 0.5, 0.532], ["C", 0.8333, 0.8333, 0.532], ["C", 0.6667, 1.0, 0.532], ["C", 0.8333, 0.3333, 0.532], ["C", 0.0, 0.6667, 0.532], ["C", 0.0, 0.1667, 0.532], ["Si", 0.1667, 0.5, 0.4905], ["Si", 0.3333, 0.8333, 0.4905], ["Si", 0.1667, 1.0, 0.4905], ["Si", 0.3333, 0.3333, 0.4905], ["Si", 0.5, 0.6667, 0.4905], ["Si", 0.5, 0.1667, 0.4905], ["Si", 0.6667, 0.5, 0.4905], ["Si", 0.8333, 0.8333, 0.4905], ["Si", 0.6667, 1.0, 0.4905], ["Si", 0.8333, 0.3333, 0.4905], ["Si", 0.0, 0.6667, 0.4905], ["Si", 0.0, 0.1667, 0.4905], ["C", 0.1667, 0.6667, 0.4767], ["C", 0.3333, 0.0, 0.4767], ["C", 0.1667, 0.1667, 0.4767], ["C", 0.3333, 0.5, 0.4767], ["C", 0.5, 0.8333, 0.4767], ["C", 0.5, 0.3333, 0.4767], ["C", 0.6667, 0.6667, 0.4767], ["C", 0.8333, 0.0, 0.4767], ["C", 0.6667, 0.1667, 0.4767], ["C", 0.8333, 0.5, 0.4767], ["C", 0.0, 0.8333, 0.4767], ["C", 0.0, 0.3333, 0.4767], ["Si", 0.1667, 0.6667, 0.4353], ["Si", 0.3333, 0.0, 0.4353], ["Si", 0.1667, 0.1667, 0.4353], ["Si", 0.3333, 0.5, 0.4353], ["Si", 0.5, 0.8333, 0.4353], ["Si", 0.5, 0.3333, 0.4353], ["Si", 0.6667, 0.6667, 0.4353], ["Si", 0.8333, 0.0, 0.4353], ["Si", 0.6667, 0.1667, 0.4353], ["Si", 0.8333, 0.5, 0.4353], ["Si", 0.0, 0.8333, 0.4353], ["Si", 0.0, 0.3333, 0.4353], ["C", 1.0, 0.5, 0.4216], ["C", 0.1667, 0.8333, 0.4216], ["C", 0.0, 0.0, 0.4216], ["C", 0.1667, 0.3333, 0.4216], ["C", 0.3333, 0.6667, 0.4216], ["C", 0.3333, 0.1667, 0.4216], ["C", 0.5, 0.5, 0.4216], ["C", 0.6667, 0.8333, 0.4216], ["C", 0.5, 1.0, 0.4216], ["C", 0.6667, 0.3333, 0.4216], ["C", 0.8333, 0.6667, 0.4216], ["C", 0.8333, 0.1667, 0.4216], ["Si", 1.0, 0.5, 0.3801], ["Si", 0.1667, 0.8333, 0.3801], ["Si", 0.0, 0.0, 0.3801], ["Si", 0.1667, 0.3333, 0.3801], ["Si", 0.3333, 0.6667, 0.3801], ["Si", 0.3333, 0.1667, 0.3801], ["Si", 0.5, 0.5, 0.3801], ["Si", 0.6667, 0.8333, 0.3801], ["Si", 0.5, 1.0, 0.3801], ["Si", 0.6667, 0.3333, 0.3801], ["Si", 0.8333, 0.6667, 0.3801], ["Si", 0.8333, 0.1667, 0.3801], ["C", 0.1667, 0.6667, 0.3662], ["C", 0.3333, 0.0, 0.3662], ["C", 0.1667, 0.1667, 0.3662], ["C", 0.3333, 0.5, 0.3662], ["C", 0.5, 0.8333, 0.3662], ["C", 0.5, 0.3333, 0.3662], ["C", 0.6667, 0.6667, 0.3662], ["C", 0.8333, 0.0, 0.3662], ["C", 0.6667, 0.1667, 0.3662], ["C", 0.8333, 0.5, 0.3662], ["C", 0.0, 0.8333, 0.3662], ["C", 0.0, 0.3333, 0.3662], ["H", 0.1667, 0.6667, 0.3428], ["H", 0.3333, 0.0, 0.3428], ["H", 0.1667, 0.1667, 0.3428], ["H", 0.3333, 0.5, 0.3428], ["H", 0.5, 0.8333, 0.3428], ["H", 0.5, 0.3333, 0.3428], ["H", 0.6667, 0.6667, 0.3428], ["H", 0.8333, 0.0, 0.3428], ["H", 0.6667, 0.1667, 0.3428], ["H", 0.8333, 0.5, 0.3428], ["H", 0.0, 0.8333, 0.3428], ["H", 0.0, 0.3333, 0.3428], ["Si", 0.9958, 0.499, 0.0002], ["Si", 0.1649, 0.8301, 0.9992], ["Si", 0.0, 0.0011, 0.0002], ["Si", 0.1636, 0.3381, 0.9985], ["Si", 0.3337, 0.6753, 0.9991], ["Si", 0.3287, 0.1617, 0.0005], ["Si", 0.494, 0.498, 0.9998], ["Si", 0.6682, 0.8374, 0.0002], ["Si", 0.5046, 0.0037, 0.0002], ["Si", 0.6645, 0.338, 0.9995], ["Si", 0.8336, 0.6691, 0.0007], ["Si", 0.8358, 0.1735, 0.9986], ["C", 0.1645, 0.6664, 0.0135], ["C", 0.3326, 0.9972, 0.0134], ["C", 0.1651, 0.1697, 0.0128], ["C", 0.3313, 0.5047, 0.0124], ["C", 0.5019, 0.8358, 0.0139], ["C", 0.4953, 0.332, 0.0139], ["C", 0.6643, 0.6669, 0.0127], ["C", 0.8347, 0.0036, 0.0133], ["C", 0.6683, 0.1725, 0.0134], ["C", 0.8313, 0.5025, 0.0138], ["C", 0.0007, 0.8347, 0.0137], ["C", 0.9996, 0.3354, 0.0141], ["Si", 0.1664, 0.6666, 0.055], ["Si", 0.3333, 0.9994, 0.055], ["Si", 0.1662, 0.1675, 0.0549], ["Si", 0.3326, 0.5009, 0.0546], ["Si", 0.5003, 0.8336, 0.0552], ["Si", 0.4991, 0.3328, 0.0552], ["Si", 0.666, 0.6666, 0.055], ["Si", 0.8337, 0.001, 0.055], ["Si", 0.6673, 0.168, 0.0549], ["Si", 0.833, 0.5002, 0.0553], ["Si", 0.0004, 0.8335, 0.0553], ["Si", 0.9999, 0.3334, 0.0551], ["C", 0.1667, 0.5, 0.0689], ["C", 0.3333, 0.8333, 0.0689], ["C", 0.1667, 1.0, 0.0689], ["C", 0.3333, 0.3333, 0.0689], ["C", 0.5, 0.6667, 0.0689], ["C", 0.5, 0.1667, 0.0689], ["C", 0.6667, 0.5, 0.0689], ["C", 0.8333, 0.8333, 0.0689], ["C", 0.6667, 1.0, 0.0689], ["C", 0.8333, 0.3333, 0.0689], ["C", 0.0, 0.6667, 0.0689], ["C", 0.0, 0.1667, 0.0689], ["Si", 0.1667, 0.5, 0.1104], ["Si", 0.3333, 0.8333, 0.1104], ["Si", 0.1667, 1.0, 0.1104], ["Si", 0.3333, 0.3333, 0.1104], ["Si", 0.5, 0.6667, 0.1104], ["Si", 0.5, 0.1667, 0.1104], ["Si", 0.6667, 0.5, 0.1104], ["Si", 0.8333, 0.8333, 0.1104], ["Si", 0.6667, 1.0, 0.1104], ["Si", 0.8333, 0.3333, 0.1104], ["Si", 0.0, 0.6667, 0.1104], ["Si", 0.0, 0.1667, 0.1104], ["C", 0.1667, 0.6667, 0.1243], ["C", 0.3333, 0.0, 0.1243], ["C", 0.1667, 0.1667, 0.1243], ["C", 0.3333, 0.5, 0.1243], ["C", 0.5, 0.8333, 0.1243], ["C", 0.5, 0.3333, 0.1243], ["C", 0.6667, 0.6667, 0.1243], ["C", 0.8333, 0.0, 0.1243], ["C", 0.6667, 0.1667, 0.1243], ["C", 0.8333, 0.5, 0.1243], ["C", 0.0, 0.8333, 0.1243], ["C", 0.0, 0.3333, 0.1243], ["Si", 0.1667, 0.6667, 0.1656], ["Si", 0.3333, 0.0, 0.1656], ["Si", 0.1667, 0.1667, 0.1656], ["Si", 0.3333, 0.5, 0.1656], ["Si", 0.5, 0.8333, 0.1656], ["Si", 0.5, 0.3333, 0.1656], ["Si", 0.6667, 0.6667, 0.1656], ["Si", 0.8333, 0.0, 0.1656], ["Si", 0.6667, 0.1667, 0.1656], ["Si", 0.8333, 0.5, 0.1656], ["Si", 0.0, 0.8333, 0.1656], ["Si", 0.0, 0.3333, 0.1656], ["C", 1.0, 0.5, 0.1793], ["C", 0.1667, 0.8333, 0.1793], ["C", 0.0, 0.0, 0.1793], ["C", 0.1667, 0.3333, 0.1793], ["C", 0.3333, 0.6667, 0.1793], ["C", 0.3333, 0.1667, 0.1793], ["C", 0.5, 0.5, 0.1793], ["C", 0.6667, 0.8333, 0.1793], ["C", 0.5, 1.0, 0.1793], ["C", 0.6667, 0.3333, 0.1793], ["C", 0.8333, 0.6667, 0.1793], ["C", 0.8333, 0.1667, 0.1793], ["Si", 1.0, 0.5, 0.2208], ["Si", 0.1667, 0.8333, 0.2208], ["Si", 0.0, 0.0, 0.2208], ["Si", 0.1667, 0.3333, 0.2208], ["Si", 0.3333, 0.6667, 0.2208], ["Si", 0.3333, 0.1667, 0.2208], ["Si", 0.5, 0.5, 0.2208], ["Si", 0.6667, 0.8333, 0.2208], ["Si", 0.5, 1.0, 0.2208], ["Si", 0.6667, 0.3333, 0.2208], ["Si", 0.8333, 0.6667, 0.2208], ["Si", 0.8333, 0.1667, 0.2208], ["C", 0.1667, 0.6667, 0.2347], ["C", 0.3333, 0.0, 0.2347], ["C", 0.1667, 0.1667, 0.2347], ["C", 0.3333, 0.5, 0.2347], ["C", 0.5, 0.8333, 0.2347], ["C", 0.5, 0.3333, 0.2347], ["C", 0.6667, 0.6667, 0.2347], ["C", 0.8333, 0.0, 0.2347], ["C", 0.6667, 0.1667, 0.2347], ["C", 0.8333, 0.5, 0.2347], ["C", 0.0, 0.8333, 0.2347], ["C", 0.0, 0.3333, 0.2347], ["H", 0.1667, 0.6667, 0.2581], ["H", 0.3333, 0.0, 0.2581], ["H", 0.1667, 0.1667, 0.2581], ["H", 0.3333, 0.5, 0.2581], ["H", 0.5, 0.8333, 0.2581], ["H", 0.5, 0.3333, 0.2581], ["H", 0.6667, 0.6667, 0.2581], ["H", 0.8333, 0.0, 0.2581], ["H", 0.6667, 0.1667, 0.2581], ["H", 0.8333, 0.5, 0.2581], ["H", 0.0, 0.8333, 0.2581], ["H", 0.0, 0.3333, 0.2581], ["O", 0.3084, 0.1865, 0.7579], ["Si", 0.4811, 0.1507, 0.6513], ["N", 0.5599, 0.398, 0.6979], ["Si", 0.6581, 0.1557, 0.8778], ["N", 0.7722, 0.4667, 0.7473], ["O", 0.7518, 0.1933, 0.696], ["O", 0.7025, 0.2145, 0.8035], ["N", 0.923, 0.95, 0.749], ["O", 0.5476, 0.9126, 0.6836], ["O", 0.7003, 0.0401, 0.8626], ["N", 0.0045, 0.5021, 0.6389], ["N", 0.3171, 0.1463, 0.9623], ["O", 0.561, 0.3787, 0.9097], ["O", 0.0598, 0.9033, 0.8028], ["Ti", 0.2268, 0.9177, 0.8185], ["O", 0.1529, 0.3472, 0.9626], ["O", 0.8804, 0.1878, 0.7626], ["Ti", 0.8497, 0.8548, 0.6605], ["N", 0.6782, 0.8601, 0.6399], ["Si", 0.6837, 0.5513, 0.7648], ["O", 0.3516, 0.1067, 0.8135], ["O", 0.3381, 0.8743, 0.8515], ["O", 0.7188, 0.8032, 0.8623], ["O", 0.3069, 0.8753, 0.9129], ["O", 0.9938, 0.2933, 0.9035], ["Ti", 0.4514, 0.7929, 0.8055], ["Ti", 0.0367, 0.3863, 0.938], ["O", 0.4126, 0.6395, 0.8305], ["N", 0.5136, 0.1812, 0.869], ["Ti", 0.5028, 0.743, 0.665], ["O", 0.8455, 0.1846, 0.6375], ["O", 0.2049, 0.064, 0.7042], ["Si", 0.1977, 0.5927, 0.7068], ["O", 0.4779, 0.478, 0.9637], ["O", 0.7665, 0.95, 0.9122], ["N", 0.0758, 0.8156, 0.7489], ["Ti", 0.3742, 0.2652, 0.7932], ["O", 0.6372, 0.1153, 0.9118], ["N", 0.5805, 0.5992, 0.7441], ["Ti", 0.0424, 0.9194, 0.7187], ["O", 0.806, 0.3041, 0.8698], ["O", 0.3155, 0.3508, 0.716], ["O", 0.656, 0.9464, 0.7369], ["O", 0.965, 0.0444, 0.8714], ["O", 0.3456, 0.1577, 0.6365], ["O", 0.4563, 0.7102, 0.7728], ["Ti", 0.5287, 0.0244, 0.7183], ["Si", 0.3493, 0.469, 0.8406], ["Si", 0.56, 0.3648, 0.8728], ["O", 0.5253, 0.0036, 0.9648], ["N", 0.8258, 0.6728, 0.6392], ["Si", 0.8718, 0.4809, 0.8747], ["O", 0.7287, 0.4839, 0.8625], ["O", 0.9534, 0.7964, 0.6873], ["O", 0.0052, 0.9842, 0.9636], ["O", 0.3646, 0.6258, 0.6981], ["O", 0.3359, 0.7055, 0.9635], ["O", 0.4441, 0.6928, 0.8906], ["Ti", 0.4787, 0.5282, 0.7115], ["O", 0.1347, 0.8066, 0.6361], ["Ti", 0.6585, 0.5147, 0.6634], ["N", 0.1669, 0.5879, 0.9186], ["Ti", 0.1617, 0.9857, 0.9426], ["Ti", 0.0155, 0.3592, 0.6585], ["N", 0.7873, 0.7151, 0.7808], ["Ti", 0.0152, 0.3376, 0.8617], ["O", 0.358, 0.9007, 0.7336], ["N", 0.037, 0.5386, 0.8608], ["N", 0.8638, 0.0092, 0.6888], ["O", 0.5136, 0.4916, 0.636], ["O", 0.6219, 0.664, 0.6806], ["N", 0.4779, 0.4573, 0.8612], ["Ti", 0.3347, 0.9908, 0.8798], ["Si", 0.2427, 0.743, 0.9395], ["N", 0.8418, 0.1826, 0.9607], ["Ti", 0.3708, 0.2165, 0.7193], ["Si", 0.786, 0.9618, 0.8763], ["Ti", 0.5761, 0.6473, 0.8824], ["O", 0.8243, 0.5011, 0.681], ["N", 0.5655, 0.1946, 0.7377], ["Ti", 0.0074, 0.6697, 0.6631], ["O", 0.4644, 0.1175, 0.6857], ["N", 0.1654, 0.8253, 0.9606], ["Si", 0.2211, 0.7869, 0.7553], ["O", 0.8349, 0.6789, 0.9638], ["O", 0.1503, 0.339, 0.6372], ["Ti", 0.6573, 0.8026, 0.7667], ["N", 0.2801, 0.8192, 0.791], ["O", 0.1527, 0.6936, 0.6878], ["N", 0.2148, 0.4422, 0.8643], ["N", 0.573, 0.3998, 0.7869], ["Ti", 0.4725, 0.3188, 0.9467], ["O", 0.952, 0.2255, 0.8278], ["O", 0.3638, 0.6844, 0.6367], ["Ti", 0.7529, 0.525, 0.9351], ["Ti", 0.7387, 0.0511, 0.67], ["Ti", 0.8091, 0.8222, 0.9365], ["Ti", 0.7126, 0.3659, 0.7114], ["Ti", 0.6858, 0.0375, 0.9428], ["O", 0.6281, 0.3086, 0.6385], ["Ti", 0.8083, 0.1286, 0.8008], ["O", 0.9828, 0.4913, 0.9647], ["O", 0.1859, 0.629, 0.741], ["O", 0.9859, 0.9838, 0.6357], ["Ti", 0.235, 0.6187, 0.88], ["O", 0.2958, 0.3602, 0.8128], ["O", 0.5054, 0.0263, 0.6353], ["Si", 0.9614, 0.8395, 0.7736], ["O", 0.2266, 0.0926, 0.9032], ["O", 0.1467, 0.9379, 0.8605], ["N", 0.6619, 0.9186, 0.7994], ["O", 0.9882, 0.8804, 0.9123], ["Si", 0.0724, 0.9921, 0.885], ["N", 0.6522, 0.3593, 0.9619], ["O", 0.874, 0.512, 0.9099], ["N", 0.6982, 0.6589, 0.9165], ["Ti", 0.6628, 0.3, 0.7725], ["O", 0.685, 0.8537, 0.9637], ["O", 0.085, 0.4275, 0.6956], ["Ti", 0.8526, 0.0637, 0.7322]]}, "structure_after_r2scan": {"lattice_angstrom": [[9.228, 5.328, 0.0], [-9.228, 5.328, 0.0], [0.0, 0.0, 45.604]], "sites_fractional": [["Si", 0.0006, 0.4991, 0.6011], ["Si", 0.1607, 0.827, 0.6011], ["Si", 0.9983, 0.9958, 0.6003], ["Si", 0.166, 0.3333, 0.6011], ["Si", 0.3364, 0.6669, 0.6011], ["Si", 0.3317, 0.1629, 0.6007], ["Si", 0.5008, 0.4974, 0.601], ["Si", 0.6681, 0.8361, 0.6018], ["Si", 0.4988, 0.9996, 0.5996], ["Si", 0.6607, 0.3283, 0.6013], ["Si", 0.8302, 0.6659, 0.6015], ["Si", 0.8353, 0.1674, 0.6007], ["C", 0.168, 0.6647, 0.5873], ["C", 0.3295, 0.9956, 0.5872], ["C", 0.1661, 0.1654, 0.5883], ["C", 0.3338, 0.4985, 0.5878], ["C", 0.5011, 0.8345, 0.5873], ["C", 0.4978, 0.3301, 0.5867], ["C", 0.665, 0.6673, 0.5874], ["C", 0.834, 0.0011, 0.5872], ["C", 0.6677, 0.1666, 0.5873], ["C", 0.8299, 0.4968, 0.5885], ["C", 0.9976, 0.8304, 0.5865], ["C", 0.9998, 0.3327, 0.5868], ["Si", 0.1671, 0.6663, 0.5459], ["Si", 0.3321, 0.9986, 0.5457], ["Si", 0.1667, 0.1665, 0.5461], ["Si", 0.3334, 0.4997, 0.546], ["Si", 0.5003, 0.8334, 0.5458], ["Si", 0.4998, 0.3329, 0.5456], ["Si", 0.6665, 0.6671, 0.546], ["Si", 0.8331, 1.0, 0.5458], ["Si", 0.6673, 0.1672, 0.5457], ["Si", 0.8322, 0.4991, 0.5463], ["Si", 0.9993, 0.8325, 0.5456], ["Si", 0.9999, 0.3332, 0.5456], ["C", 0.1667, 0.5, 0.532], ["C", 0.3333, 0.8333, 0.532], ["C", 0.1667, 1.0, 0.532], ["C", 0.3333, 0.3333, 0.532], ["C", 0.5, 0.6667, 0.532], ["C", 0.5, 0.1667, 0.532], ["C", 0.6667, 0.5, 0.532], ["C", 0.8333, 0.8333, 0.532], ["C", 0.6667, 1.0, 0.532], ["C", 0.8333, 0.3333, 0.532], ["C", 0.0, 0.6667, 0.532], ["C", 0.0, 0.1667, 0.532], ["Si", 0.1667, 0.5, 0.4905], ["Si", 0.3333, 0.8333, 0.4905], ["Si", 0.1667, 1.0, 0.4905], ["Si", 0.3333, 0.3333, 0.4905], ["Si", 0.5, 0.6667, 0.4905], ["Si", 0.5, 0.1667, 0.4905], ["Si", 0.6667, 0.5, 0.4905], ["Si", 0.8333, 0.8333, 0.4905], ["Si", 0.6667, 1.0, 0.4905], ["Si", 0.8333, 0.3333, 0.4905], ["Si", 0.0, 0.6667, 0.4905], ["Si", 0.0, 0.1667, 0.4905], ["C", 0.1667, 0.6667, 0.4767], ["C", 0.3333, 0.0, 0.4767], ["C", 0.1667, 0.1667, 0.4767], ["C", 0.3333, 0.5, 0.4767], ["C", 0.5, 0.8333, 0.4767], ["C", 0.5, 0.3333, 0.4767], ["C", 0.6667, 0.6667, 0.4767], ["C", 0.8333, 0.0, 0.4767], ["C", 0.6667, 0.1667, 0.4767], ["C", 0.8333, 0.5, 0.4767], ["C", 0.0, 0.8333, 0.4767], ["C", 0.0, 0.3333, 0.4767], ["Si", 0.1667, 0.6667, 0.4353], ["Si", 0.3333, 0.0, 0.4353], ["Si", 0.1667, 0.1667, 0.4353], ["Si", 0.3333, 0.5, 0.4353], ["Si", 0.5, 0.8333, 0.4353], ["Si", 0.5, 0.3333, 0.4353], ["Si", 0.6667, 0.6667, 0.4353], ["Si", 0.8333, 0.0, 0.4353], ["Si", 0.6667, 0.1667, 0.4353], ["Si", 0.8333, 0.5, 0.4353], ["Si", 0.0, 0.8333, 0.4353], ["Si", 0.0, 0.3333, 0.4353], ["C", 1.0, 0.5, 0.4216], ["C", 0.1667, 0.8333, 0.4216], ["C", 0.0, 0.0, 0.4216], ["C", 0.1667, 0.3333, 0.4216], ["C", 0.3333, 0.6667, 0.4216], ["C", 0.3333, 0.1667, 0.4216], ["C", 0.5, 0.5, 0.4216], ["C", 0.6667, 0.8333, 0.4216], ["C", 0.5, 1.0, 0.4216], ["C", 0.6667, 0.3333, 0.4216], ["C", 0.8333, 0.6667, 0.4216], ["C", 0.8333, 0.1667, 0.4216], ["Si", 1.0, 0.5, 0.3801], ["Si", 0.1667, 0.8333, 0.3801], ["Si", 0.0, 0.0, 0.3801], ["Si", 0.1667, 0.3333, 0.3801], ["Si", 0.3333, 0.6667, 0.3801], ["Si", 0.3333, 0.1667, 0.3801], ["Si", 0.5, 0.5, 0.3801], ["Si", 0.6667, 0.8333, 0.3801], ["Si", 0.5, 1.0, 0.3801], ["Si", 0.6667, 0.3333, 0.3801], ["Si", 0.8333, 0.6667, 0.3801], ["Si", 0.8333, 0.1667, 0.3801], ["C", 0.1667, 0.6667, 0.3662], ["C", 0.3333, 0.0, 0.3662], ["C", 0.1667, 0.1667, 0.3662], ["C", 0.3333, 0.5, 0.3662], ["C", 0.5, 0.8333, 0.3662], ["C", 0.5, 0.3333, 0.3662], ["C", 0.6667, 0.6667, 0.3662], ["C", 0.8333, 0.0, 0.3662], ["C", 0.6667, 0.1667, 0.3662], ["C", 0.8333, 0.5, 0.3662], ["C", 0.0, 0.8333, 0.3662], ["C", 0.0, 0.3333, 0.3662], ["H", 0.1667, 0.6667, 0.3428], ["H", 0.3333, 0.0, 0.3428], ["H", 0.1667, 0.1667, 0.3428], ["H", 0.3333, 0.5, 0.3428], ["H", 0.5, 0.8333, 0.3428], ["H", 0.5, 0.3333, 0.3428], ["H", 0.6667, 0.6667, 0.3428], ["H", 0.8333, 0.0, 0.3428], ["H", 0.6667, 0.1667, 0.3428], ["H", 0.8333, 0.5, 0.3428], ["H", 0.0, 0.8333, 0.3428], ["H", 0.0, 0.3333, 0.3428], ["Si", 0.9948, 0.4993, 0.0006], ["Si", 0.1688, 0.8303, 0.9985], ["Si", 0.0027, 0.0005, 0.0001], ["Si", 0.1638, 0.3381, 0.9985], ["Si", 0.3352, 0.6726, 0.9993], ["Si", 0.3317, 0.1643, 0.9995], ["Si", 0.4952, 0.4983, 0.0002], ["Si", 0.6698, 0.8341, 0.0005], ["Si", 0.5068, 0.0014, 0.9999], ["Si", 0.6649, 0.3363, 0.0001], ["Si", 0.8373, 0.6701, 0.0028], ["Si", 0.8366, 0.1715, 0.9988], ["C", 0.1655, 0.6653, 0.0132], ["C", 0.3353, 0.9986, 0.0126], ["C", 0.167, 0.1702, 0.0126], ["C", 0.3319, 0.5034, 0.0128], ["C", 0.5029, 0.8338, 0.014], ["C", 0.4969, 0.3323, 0.014], ["C", 0.6659, 0.6655, 0.0135], ["C", 0.8361, 0.0023, 0.0133], ["C", 0.6691, 0.171, 0.0134], ["C", 0.8316, 0.5011, 0.0149], ["C", 0.0052, 0.8362, 0.0143], ["C", 0.9996, 0.3357, 0.014], ["Si", 0.1664, 0.6664, 0.0549], ["Si", 0.3336, 0.9995, 0.0546], ["Si", 0.1666, 0.1675, 0.0546], ["Si", 0.3326, 0.5006, 0.0547], ["Si", 0.5005, 0.8331, 0.0552], ["Si", 0.4991, 0.3325, 0.0552], ["Si", 0.6659, 0.6662, 0.0553], ["Si", 0.8341, 0.0008, 0.0549], ["Si", 0.6673, 0.1677, 0.0549], ["Si", 0.8328, 0.4995, 0.0557], ["Si", 0.0017, 0.8341, 0.0554], ["Si", 0.9997, 0.3335, 0.0551], ["C", 0.1667, 0.5, 0.0689], ["C", 0.3333, 0.8333, 0.0689], ["C", 0.1667, 1.0, 0.0689], ["C", 0.3333, 0.3333, 0.0689], ["C", 0.5, 0.6667, 0.0689], ["C", 0.5, 0.1667, 0.0689], ["C", 0.6667, 0.5, 0.0689], ["C", 0.8333, 0.8333, 0.0689], ["C", 0.6667, 1.0, 0.0689], ["C", 0.8333, 0.3333, 0.0689], ["C", 0.0, 0.6667, 0.0689], ["C", 0.0, 0.1667, 0.0689], ["Si", 0.1667, 0.5, 0.1104], ["Si", 0.3333, 0.8333, 0.1104], ["Si", 0.1667, 1.0, 0.1104], ["Si", 0.3333, 0.3333, 0.1104], ["Si", 0.5, 0.6667, 0.1104], ["Si", 0.5, 0.1667, 0.1104], ["Si", 0.6667, 0.5, 0.1104], ["Si", 0.8333, 0.8333, 0.1104], ["Si", 0.6667, 1.0, 0.1104], ["Si", 0.8333, 0.3333, 0.1104], ["Si", 0.0, 0.6667, 0.1104], ["Si", 0.0, 0.1667, 0.1104], ["C", 0.1667, 0.6667, 0.1243], ["C", 0.3333, 0.0, 0.1243], ["C", 0.1667, 0.1667, 0.1243], ["C", 0.3333, 0.5, 0.1243], ["C", 0.5, 0.8333, 0.1243], ["C", 0.5, 0.3333, 0.1243], ["C", 0.6667, 0.6667, 0.1243], ["C", 0.8333, 0.0, 0.1243], ["C", 0.6667, 0.1667, 0.1243], ["C", 0.8333, 0.5, 0.1243], ["C", 0.0, 0.8333, 0.1243], ["C", 0.0, 0.3333, 0.1243], ["Si", 0.1667, 0.6667, 0.1656], ["Si", 0.3333, 0.0, 0.1656], ["Si", 0.1667, 0.1667, 0.1656], ["Si", 0.3333, 0.5, 0.1656], ["Si", 0.5, 0.8333, 0.1656], ["Si", 0.5, 0.3333, 0.1656], ["Si", 0.6667, 0.6667, 0.1656], ["Si", 0.8333, 0.0, 0.1656], ["Si", 0.6667, 0.1667, 0.1656], ["Si", 0.8333, 0.5, 0.1656], ["Si", 0.0, 0.8333, 0.1656], ["Si", 0.0, 0.3333, 0.1656], ["C", 1.0, 0.5, 0.1793], ["C", 0.1667, 0.8333, 0.1793], ["C", 0.0, 0.0, 0.1793], ["C", 0.1667, 0.3333, 0.1793], ["C", 0.3333, 0.6667, 0.1793], ["C", 0.3333, 0.1667, 0.1793], ["C", 0.5, 0.5, 0.1793], ["C", 0.6667, 0.8333, 0.1793], ["C", 0.5, 1.0, 0.1793], ["C", 0.6667, 0.3333, 0.1793], ["C", 0.8333, 0.6667, 0.1793], ["C", 0.8333, 0.1667, 0.1793], ["Si", 1.0, 0.5, 0.2208], ["Si", 0.1667, 0.8333, 0.2208], ["Si", 0.0, 0.0, 0.2208], ["Si", 0.1667, 0.3333, 0.2208], ["Si", 0.3333, 0.6667, 0.2208], ["Si", 0.3333, 0.1667, 0.2208], ["Si", 0.5, 0.5, 0.2208], ["Si", 0.6667, 0.8333, 0.2208], ["Si", 0.5, 1.0, 0.2208], ["Si", 0.6667, 0.3333, 0.2208], ["Si", 0.8333, 0.6667, 0.2208], ["Si", 0.8333, 0.1667, 0.2208], ["C", 0.1667, 0.6667, 0.2347], ["C", 0.3333, 0.0, 0.2347], ["C", 0.1667, 0.1667, 0.2347], ["C", 0.3333, 0.5, 0.2347], ["C", 0.5, 0.8333, 0.2347], ["C", 0.5, 0.3333, 0.2347], ["C", 0.6667, 0.6667, 0.2347], ["C", 0.8333, 0.0, 0.2347], ["C", 0.6667, 0.1667, 0.2347], ["C", 0.8333, 0.5, 0.2347], ["C", 0.0, 0.8333, 0.2347], ["C", 0.0, 0.3333, 0.2347], ["H", 0.1667, 0.6667, 0.2581], ["H", 0.3333, 0.0, 0.2581], ["H", 0.1667, 0.1667, 0.2581], ["H", 0.3333, 0.5, 0.2581], ["H", 0.5, 0.8333, 0.2581], ["H", 0.5, 0.3333, 0.2581], ["H", 0.6667, 0.6667, 0.2581], ["H", 0.8333, 0.0, 0.2581], ["H", 0.6667, 0.1667, 0.2581], ["H", 0.8333, 0.5, 0.2581], ["H", 0.0, 0.8333, 0.2581], ["H", 0.0, 0.3333, 0.2581], ["O", 0.3105, 0.1687, 0.7576], ["Si", 0.4799, 0.1461, 0.6515], ["N", 0.558, 0.3853, 0.6977], ["Si", 0.6538, 0.1154, 0.8771], ["N", 0.7734, 0.453, 0.7466], ["O", 0.7427, 0.1753, 0.6964], ["O", 0.6983, 0.1958, 0.8051], ["N", 0.9179, 0.936, 0.7497], ["O", 0.5435, 0.8974, 0.6835], ["O", 0.6827, 0.988, 0.8635], ["N", 0.0038, 0.4966, 0.6389], ["N", 0.3264, 0.1564, 0.9609], ["O", 0.5116, 0.3501, 0.905], ["O", 0.0535, 0.8856, 0.8025], ["Ti", 0.2215, 0.9017, 0.8174], ["O", 0.1476, 0.348, 0.9629], ["O", 0.8553, 0.1652, 0.7621], ["Ti", 0.8503, 0.8455, 0.6601], ["N", 0.6777, 0.8516, 0.6401], ["Si", 0.6817, 0.5323, 0.7647], ["O", 0.3436, 0.0939, 0.8149], ["O", 0.3409, 0.8594, 0.8475], ["O", 0.7116, 0.7526, 0.8662], ["O", 0.3222, 0.8529, 0.911], ["O", 0.0009, 0.2644, 0.9048], ["Ti", 0.4344, 0.7688, 0.8078], ["Ti", 0.0206, 0.3643, 0.9368], ["O", 0.3843, 0.6151, 0.8354], ["N", 0.5121, 0.1454, 0.8692], ["Ti", 0.5026, 0.7298, 0.6645], ["O", 0.846, 0.1783, 0.6378], ["O", 0.1993, 0.0512, 0.7047], ["Si", 0.1949, 0.5793, 0.7062], ["O", 0.4768, 0.48, 0.9644], ["O", 0.76, 0.9153, 0.9133], ["N", 0.0678, 0.7991, 0.7486], ["Ti", 0.3764, 0.2514, 0.7926], ["O", 0.6469, 0.0942, 0.9117], ["N", 0.5744, 0.5774, 0.7445], ["Ti", 0.0368, 0.9066, 0.7189], ["O", 0.8041, 0.2568, 0.8674], ["O", 0.3124, 0.3369, 0.7163], ["O", 0.642, 0.9162, 0.7376], ["O", 0.953, 0.0056, 0.8714], ["O", 0.3453, 0.1538, 0.6367], ["O", 0.4427, 0.6737, 0.7771], ["Ti", 0.5226, 0.0086, 0.7175], ["Si", 0.351, 0.4455, 0.8394], ["Si", 0.5507, 0.3252, 0.8707], ["O", 0.5336, 0.9971, 0.9649], ["N", 0.8256, 0.6656, 0.6393], ["Si", 0.8688, 0.4284, 0.8766], ["O", 0.7287, 0.4432, 0.8669], ["O", 0.9533, 0.7879, 0.687], ["O", 0.0135, 0.9835, 0.9637], ["O", 0.3608, 0.6109, 0.698], ["O", 0.3383, 0.6988, 0.9637], ["O", 0.441, 0.617, 0.8946], ["Ti", 0.4754, 0.5141, 0.7114], ["O", 0.136, 0.8029, 0.6363], ["Ti", 0.6581, 0.5069, 0.6636], ["N", 0.166, 0.5697, 0.9193], ["Ti", 0.1684, 0.9882, 0.9425], ["Ti", 0.0169, 0.3527, 0.6576], ["N", 0.7799, 0.6962, 0.7811], ["Ti", 0.0158, 0.2905, 0.8613], ["O", 0.3508, 0.8881, 0.7329], ["N", 0.0376, 0.4891, 0.863], ["N", 0.8561, 0.9937, 0.6897], ["O", 0.5138, 0.4921, 0.6365], ["O", 0.6227, 0.6541, 0.6816], ["N", 0.4883, 0.4288, 0.8548], ["Ti", 0.3297, 0.9589, 0.8783], ["Si", 0.2466, 0.7313, 0.9387], ["N", 0.843, 0.1771, 0.9609], ["Ti", 0.3675, 0.2031, 0.719], ["Si", 0.7732, 0.915, 0.8774], ["Ti", 0.5804, 0.5844, 0.8859], ["O", 0.8227, 0.4931, 0.6812], ["N", 0.5685, 0.1774, 0.7384], ["Ti", 0.0078, 0.663, 0.6625], ["O", 0.4611, 0.1093, 0.6858], ["N", 0.1765, 0.8269, 0.9594], ["Si", 0.2144, 0.7718, 0.7542], ["O", 0.8534, 0.6808, 0.9668], ["O", 0.1536, 0.3352, 0.6371], ["Ti", 0.6393, 0.7756, 0.7679], ["N", 0.2754, 0.8029, 0.7899], ["O", 0.1501, 0.6813, 0.6876], ["N", 0.2143, 0.3871, 0.865], ["N", 0.5767, 0.3786, 0.7865], ["Ti", 0.4807, 0.3327, 0.9449], ["O", 0.9449, 0.1831, 0.8268], ["O", 0.3621, 0.6774, 0.6368], ["Ti", 0.8073, 0.5115, 0.9422], ["Ti", 0.7343, 0.0383, 0.6696], ["Ti", 0.8075, 0.7896, 0.9372], ["Ti", 0.7115, 0.353, 0.7107], ["Ti", 0.6913, 0.021, 0.9433], ["O", 0.6264, 0.3046, 0.6388], ["Ti", 0.7956, 0.1025, 0.8006], ["O", 0.9686, 0.4937, 0.9647], ["O", 0.182, 0.6141, 0.7405], ["O", 0.9853, 0.9785, 0.636], ["Ti", 0.2352, 0.5641, 0.8814], ["O", 0.2993, 0.3547, 0.8089], ["O", 0.5067, 0.023, 0.6357], ["Si", 0.9534, 0.8219, 0.7734], ["O", 0.2207, 0.0605, 0.9016], ["O", 0.1348, 0.8959, 0.8604], ["N", 0.6436, 0.8944, 0.8002], ["O", 0.9855, 0.8541, 0.9134], ["Si", 0.0632, 0.9547, 0.8846], ["N", 0.6566, 0.3576, 0.9621], ["O", 0.8681, 0.4345, 0.9125], ["N", 0.7161, 0.6119, 0.9207], ["Ti", 0.6713, 0.2824, 0.7719], ["O", 0.688, 0.8409, 0.9643], ["O", 0.0805, 0.4137, 0.6952], ["Ti", 0.8382, 0.0389, 0.7323]]}, "definitions": "The barrier for holes is the channel's valence edge less the insulator's, and that for electrons is the insulator's conduction edge less the channel's. By our own rule, the glass's valence edge passes over one filled level for every 20 anions, which in oxides usually puts it 0.2 to 0.7 eV under the highest, and with nitrogen can put it further. Its conduction edge passes over up to as many empty levels that are spread over fewer than ten atoms.", "run_times": ["r²SCAN and HSE06 on the channel's crystal (8 atoms): 8 s on 16 vCPUs (Intel Xeon).", "melt, quench and vibrations of the glass with PET-MAD, 6 runs (110 atoms): 1,357 to 1,511 s each on 4 vCPUs (Intel Xeon).", "r²SCAN relaxation of the glass in the DFT code, 6 runs (110 atoms): 198 to 431 s each on 16 vCPUs (AMD EPYC, Intel Xeon).", "levels of the glass in the DFT code, once with HSE06 and twice with dielectric-dependent PBE0, 6 runs (110 atoms): 346 to 658 s each on 16 vCPUs (AMD EPYC, Intel Xeon).", "melt and quench of the insulator on the channel with PET-MAD, 10 runs (288 atoms): 726 to 2,466 s each on 16 vCPUs (AMD EPYC, Intel Xeon).", "r²SCAN relaxation of the stack in the DFT code, 10 runs (384 atoms): 196 to 513 s each on 16 vCPUs (AMD EPYC, Intel Xeon)."]}